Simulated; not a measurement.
{"series": "Loss of NEt2 from W(NEt2)Z5 as a radical, in the gas", "what_changes": "the ligand Z, which stays", "about": "These values are gathered from the members' own records, and the series may have further members that aren't given here. A pair of members is compared in the methods that have both. The methods disagree on it if two put it in opposite orders, each by more than any stated margin, and it's otherwise too close to tell if one is within that margin. Signs are counted likewise. A percentage is null where the mean size is within the margin. Agreement between methods doesn't show that they're right.", "quantities": [{"quantity": "the reaction's enthalpy at 298 K, in kJ/mol", "methods_and_checks": ["Single points, in Gaussian bases, on PBE0-D3(BJ) structures, with shared vibrational and spin–orbit terms. CCSD(T) is in a triple-zeta basis, with MP2's correction to quadruple zeta. A member may never have been made. The check that follows covers only the members that are marked as within it. On 30 measured transition metals' bond enthalpies (nearly all to F, Cl or methyl, and none of them to Zr or Hf), ωB97M-V is off by a mean of 18 kJ/mol (4.8%), and passes the marks that were set beforehand."], "members": [{"member": "WF5(NEt2) (Z = F)", "note": "ωB97M-V's reaction energy is 34 kJ/mol below CCSD(T)'s 342 (both electronic), so the main value is unsure.", "ωB97M-V": 286.1, "PBE0-D3(BJ)": 293.7, "r²SCAN-D4": 314.4, "ωB97M(2)": 316.6, "CCSD(T)": 320.3}, {"member": "WCl5(NEt2) (Z = Cl)", "note": "ωB97M-V's reaction energy is 42 kJ/mol below CCSD(T)'s 244 (both electronic), so the main value is unsure. WCl5 has a degenerate ground state, whose spin–orbit lowering (about 13 kJ/mol to first order) is treated only roughly, and may be missed in part or wholly. Every method shares that error.", "ωB97M-V": 178.2, "PBE0-D3(BJ)": 194.5, "r²SCAN-D4": 205.4, "ωB97M(2)": 222.4, "CCSD(T)": 220.7}, {"member": "W(NEt2)6 (Z = NEt2, diethylamido)", "ωB97M-V": 155.9, "PBE0-D3(BJ)": 160.4, "r²SCAN-D4": 179.2, "ωB97M(2)": 201.7}], "agreement": {"margin": 4.0, "all methods": {"on_each_member's_sign": {"agree": 3, "disagree": 0}, "on_each_pair's_order": {"agree": 3, "disagree": 0}}, "PBE0-D3(BJ) against ωB97M-V": {"on_each_member's_sign": {"agree": 3, "disagree": 0}, "on_each_pair's_order": {"agree": 3, "disagree": 0}, "mean_difference": 9.47, "mean_absolute_difference_as_percent_of_the_mean_size": 4.6, "mean_absolute_difference_in_changes_between_members_as_percent_of_their_mean_size": 9.1}, "r²SCAN-D4 against ωB97M-V": {"on_each_member's_sign": {"agree": 3, "disagree": 0}, "on_each_pair's_order": {"agree": 3, "disagree": 0}, "mean_difference": 26.3, "mean_absolute_difference_as_percent_of_the_mean_size": 12.7, "mean_absolute_difference_in_changes_between_members_as_percent_of_their_mean_size": 3.8}, "ωB97M(2) against ωB97M-V": {"on_each_member's_sign": {"agree": 3, "disagree": 0}, "on_each_pair's_order": {"agree": 3, "disagree": 0}, "mean_difference": 40.2, "mean_absolute_difference_as_percent_of_the_mean_size": 19.4, "mean_absolute_difference_in_changes_between_members_as_percent_of_their_mean_size": 11.8}, "CCSD(T) against ωB97M-V": {"on_each_member's_sign": {"agree": 2, "disagree": 0}, "on_each_pair's_order": {"agree": 1, "disagree": 0}, "mean_difference": 38.3, "mean_absolute_difference_as_percent_of_the_mean_size": 16.5, "mean_absolute_difference_in_changes_between_members_as_percent_of_their_mean_size": 7.7}}}, {"quantity": "the length of the bond that breaks, in Å", "methods_and_checks": ["Relaxed in PBE0-D3(BJ), in the DFT code. On 33 measured gas-phase bond lengths, PBE0-D3(BJ) is off by a mean of 0.009 Å (0.5%), and passes the marks that were set beforehand."], "members": [{"member": "WF5(NEt2) (Z = F)", "PBE0-D3(BJ)": 1.915}, {"member": "WCl5(NEt2) (Z = Cl)", "PBE0-D3(BJ)": 1.928}, {"member": "W(NEt2)6 (Z = NEt2, diethylamido)", "PBE0-D3(BJ)": 2.047}]}]}